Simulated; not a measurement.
{"formula": "BaLu2O4", "space_group": "Fd-3m", "property": "band gap", "method": {"name": "HSE06, without phonons or spin–orbit coupling, but for the values that name the coupling", "program": "dft"}, "caution": "The crystal's structure or ground state is in some doubt; see the notes after the results.", "values": {"band_gap_eV": 4.44, "gap_type": "indirect", "valence_top_at": "X", "conduction_bottom_at": "Γ", "least_direct_gap_eV": 4.93, "least_direct_gap_at": "Γ", "band_gap_with_spin_orbit_eV": 4.36}, "structure": {"origin_choice": 2, "cell": {"a": 9.787}, "sites": [["Ba", "8a", 0.125, 0.125, 0.125], ["Lu", "16d", 0.5, 0.5, 0.5], ["O", "32e", 0.2714, 0.2714, 0.2714]], "relaxed_in": "r²SCAN", "starting_structure": "a calculated one from the Open Quantum Materials Database"}, "ground_state": {"method": "r²SCAN", "program": "dft", "energy_above_hull_meV_per_atom": 45, "band_gap_eV": 3.37, "magnetic_order": "none"}, "notes_on_the_results": {"notes": ["The gap with spin–orbit coupling is HSE06's, less the 0.08 eV that the coupling takes from the gap in r²SCAN on this structure.", "The remaining notes are on the crystal's structure and ground state.", "Another structure of this formula, one from the Materials Project in space group Pnma, lies 45 meV per atom below the crystal."], "on_the_method": {"known_error": "In our tests on crystals other than halides to which it gave 4 to 6 eV, HSE06 missed 14 measured band gaps by 0.4 eV on average, nearly always too narrow, and 28 edges of absorption by as much, either way."}}, "run_times": {"this_property": ["HSE06 single point with band energies (14 atoms, 3×3×3 k-mesh, bands at 3 k-points): 18 s on 16 vCPUs (AMD EPYC).", "r²SCAN+SOC single point with band energies (14 atoms, 4×4×4 k-mesh, with a search for the band edges over many further k-points): 13 s on 16 vCPUs (AMD EPYC).", "Together these used 8.3 vCPU-minutes.", "Of these, the runs added for a study of the band edges with spin–orbit coupling (methods run: r²SCAN+SOC) used 3.5 vCPU-minutes.", "A calculation may also rest on runs that weren't added for it."]}}